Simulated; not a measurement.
{"formula": "Ba5Se4S", "space_group": "Immm", "property": "point defect", "of": {"defect": "S on Se's site", "site": ["Se", "4j", 0.5, 0, 0.0996]}, "method": {"name": "HSE06 supercell at one k-point, with the atoms held where r²SCAN+rVV10 left them after a search in PBEsol, and corrected for its size", "program": "VASP 6.6.1, with our DFT code for the band gap and the permittivities, and pydefect 0.10.1 for the correction"}, "notes": ["Charges from +2 to −2 were calculated, in a supercell of 50 atoms whose images lie 11.4 Å apart. There, at one mean-value k-point, away from Γ, VASP relaxed 18 defect structures with PBEsol, and then, with r²SCAN+rVV10, the best at each charge that the defect held. A relaxation stops, often at its first step in the second functional, once it is predicted to gain under 4 meV more in the first or 8 meV in the second, and that gain is counted. One that runs out of steps may have up to 50 meV left. The size correction (after Kumagai and Oba) uses a static permittivity of 12.1 to 12.5 by axis. Of two sites it is on the one that is lowest at a charge of 0, by 0.02 eV in PBEsol. Its other charges were started only there, and on another site its levels may differ.", "VASP then ran HSE06 on one of the defect's structures and on the perfect cell, with the atoms held. Those are the states that were stable in r²SCAN or might become so, and the hybrid hasn't tested any other charge. The valence-band top is the perfect cell's highest level, moved by r²SCAN's step from its k-point to the true top, and the gap of 2.8 eV is HSE06's by our DFT code.", "An electron that might trap itself beside it wasn't sought. Only the nearest neighbours are listed, so longer bonds may be left out.", "The remaining notes are on the crystal's structure and ground state.", "The gap in r²SCAN+rVV10 is typically 20 to 30% too narrow, by our tests."], "caution": "Some of these results are doubtful; see the notes after them.", "values": {"host_band_gap_eV": 2.84, "stable_charges": [0], "transition_levels": []}, "structure": {"cell": {"a": 4.64, "b": 6.57, "c": 23.216}, "sites": [["Ba", "2a", 0, 0, 0], ["Ba", "4i", 0, 0, 0.2007], ["Ba", "4i", 0, 0, 0.4036], ["Se", "4j", 0.5, 0, 0.0996], ["Se", "4j", 0.5, 0, 0.3016], ["S", "2d", 0.5, 0, 0.5]], "relaxed_in": "r²SCAN+rVV10", "starting_structure": "a calculated one from the Alexandria database"}, "ground_state": {"method": "r²SCAN+rVV10", "program": "our DFT code", "energy_above_hull_meV_per_atom": 4, "magnetic_order": "none"}, "notes_on_the_results": {"notes": ["The defect is neutral at every Fermi level, with no level found in the gap. No positive state was found to be stable in the gap. No negative state was found to be stable in the gap.", "Counting from the valence-band top, the study from r²SCAN+rVV10's energies, in the same gap, has no level in the gap.", "At a charge of 0, it has 6 Ba at 3.22 to 3.25 Å, where Se had 6 Ba at 3.29 Å.", "HSE06 often makes so wide a gap too narrow, by a few tenths of an eV or, in the widest, by over 2 eV, so levels may lie further from one edge or both than is given, and one just inside the true gap may be missed."], "on_the_method": {"known_error": "This sort of defect wasn't checked systematically, but donors' levels deeper than 0.1 eV were 0.3 eV from measured ones on average, and anion vacancies' 0.5 eV."}}, "run_times": {"this_property": ["Our DFT code, r²SCAN single point, 2 runs (10 atoms): 9 s (25 k-points) and 16 s (120 k-points) on 4 vCPUs (AMD EPYC).", "Our DFT code, r²SCAN single point with band energies, 2 runs (10 atoms, 25 k-points): 10 s (bands at 13 k-points) and 20 s (bands at 59 k-points) on 4 vCPUs (AMD EPYC).", "Our DFT code, HSE06 single point with band energies (10 atoms, 25 k-points, bands at 4 k-points): 1.9 min on 16 vCPUs (Intel Xeon).", "Our DFT code, r²SCAN single point with band energies (10 atoms, 64 k-points, bands at 4 k-points): 31 s on 4 vCPUs (Intel Xeon).", "Our DFT code, r²SCAN DFPT Γ-point phonons, permittivity and Born charges with their ground state (10 atoms, 40 k-points, further k-points of its own for the field's response): 61 s on 16 vCPUs (Intel Xeon).", "pydefect, finite-size charge corrections, 19 runs: 2 to 3 s each on 4 vCPUs, summing to 53 s.", "Its runs, timed or not, include those on the perfect crystal, and the semilocal search for the defect's structures."]}}